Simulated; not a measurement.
{"formula": "Na2AuSb", "space_group": "Cmcm", "property": "point defect", "of": {"defect": "interstitial Sb"}, "method": {"name": "r²SCAN+rVV10 supercell at one k-point, searched from several starting structures in PBEsol, corrected for its size, and set against HSE06's band edges", "program": "VASP 6.6.1, with our DFT code for the band edges and the permittivity, and pydefect 0.10.1 for the correction"}, "notes": ["Charges from +3 to −3 were calculated, in a supercell of 48 atoms whose images lie 10.9 Å apart. There, at one mean-value k-point, away from Γ, VASP relaxed 24 defect structures with PBEsol, and then, with r²SCAN+rVV10, the best at each charge that the defect held. A relaxation stops, often at its first step in the second functional, once it is predicted to gain under 4 meV more in the first or 8 meV in the second, and that gain is counted. One that runs out of steps may have up to 50 meV left. The size correction (after Kumagai and Oba) uses a static permittivity of 11 to 29 by axis.", "The remaining notes are on the crystal's structure and ground state.", "Without spin–orbit coupling, a narrow gap in r²SCAN+rVV10 of a compound of Sb, Te, Hg or Tl can be too wide as well as too narrow.", "With spin–orbit coupling a gap in r²SCAN+rVV10 is usually too narrow, so it needn't be nearer the real one than the gap without."], "caution": "Some of these results are doubtful; see the notes after them.", "values": {"host_band_gap_eV": 0.67, "stable_charges": [1, 0], "transition_levels": [{"charges": "+1/0", "above_valence_band_eV": 0.61, "below_conduction_band_eV": 0.06}], "formation_energy_with_fermi_level_at_valence_band_top_eV": {"+3": 1.97, "+2": 1.69, "+1": 1.66, "0": 2.27, "-1": 3.03}, "formation_energy_with_fermi_level_in_mid_gap_eV": 2.0, "growth_for_these_energies": {"favours_the_defect": "most", "chemical_potentials_from_elements_at_0_K_eV": {"Sb": -0.04}, "in_equilibrium_with": ["solid NaAuSb from Alexandria", "solid NaSb from the Materials Project"]}, "opposite_growth": {"chemical_potentials_from_elements_at_0_K_eV": {"Sb": -0.83}, "in_equilibrium_with": ["solid NaAu₂ from the Materials Project", "solid Na₃Sb from the Materials Project"], "adds_to_formation_energy_eV": 0.79}, "unpaired_electrons": {"+1": 0, "0": 1}}, "structure": {"cell": {"a": 9.181, "b": 7.519, "c": 5.82}, "sites": [["Na", "8g", 0.1784, 0.3365, 0.25], ["Au", "4a", 0, 0, 0], ["Sb", "4c", 0, 0.7019, 0.25]], "relaxed_in": "r²SCAN+rVV10", "starting_structure": "a measured one from the Crystallography Open Database"}, "ground_state": {"method": "r²SCAN+rVV10", "program": "our DFT code", "energy_above_hull_meV_per_atom": 0, "magnetic_order": "none"}, "notes_on_the_results": {"notes": ["Aligned by the mean electrostatic potential, HSE06's valence-band top lies 0.19 eV below r²SCAN+rVV10's, and its conduction-band bottom 0.02 eV below r²SCAN+rVV10's, whose gap is 0.49 eV with the supercell's settings. These values leave out spin–orbit coupling, which narrows the ground state's gap by 0.15 eV. Unless it is said below, a deep level stays put while those edges move, so its depth changes by that edge's shift.", "No negative state was found to be stable in the gap (though the crossing (0/−1) lies only 0.10 eV inside the conduction band).", "At a charge of 0, with one unpaired electron and 43% of the atoms' spin on one Sb, it has 4 Na at 2.88 to 3.27 Å, 2 Au at 2.88 to 2.96 Å and 2 Sb at 2.94 to 3.36 Å, and one Na atom has moved 1.7 Å away from it. At a charge of +1, it has 5 Na at 2.91 to 3.50 Å, 1 Au at 2.91 Å and 3 Sb at 2.91 to 3.53 Å, and one Na atom has moved 1.8 Å away from it.", "At a charge of −1 it or the atoms near it can rearrange, but the best such structure that was found misses being stable by 0.10 eV where it comes nearest: it has 4 Na at 2.84 to 3.16 Å, 2 Au at 2.94 Å and 2 Sb at 2.93 to 3.36 Å, and one Na atom has moved 1.7 Å away from it.", "From its element at 0 K, whatever else that would form, it costs 0.04 eV less.", "At a charge of +3 and +2 at least one starting structure didn't settle, or rearranged the whole cell, and is left out. Not every starting structure settled in the search for a distortion that traps an electron at a charge of +1, so a lower state at a charge of 0 may have been missed.", "With the Fermi level at the valence-band top, the formation energy is 6.89 eV at a charge of −3. By these runs that charge is never stable, and in a larger cell the defect may not keep it.", "The size correction reaches 1.6 eV, so the energy at a charge of +3 is less sure. Each charge's spin was chosen at a k-point that splits degenerate levels, and in PBEsol unless another came close there, so a higher one may be the true one. Only its likeliest places were calculated, so a lower one may have been missed. Only the nearest neighbours are listed, so longer bonds may be left out."], "on_the_method": {"known_error": "This sort of defect wasn't checked systematically, but donors' levels deeper than 0.1 eV were 0.4 eV from measured ones on average, and anion vacancies' 0.6 eV; formation energies were 0.5 eV off for Schottky and Frenkel pairs, nearly all in halides, and a like calculation of neutral oxygen vacancies was 0.8 eV off."}}, "run_times": {"this_property": ["Our DFT code, r²SCAN single point, 2 runs (8 atoms): 9 s (48 k-points) and 17 s (192 k-points) on 4 vCPUs (Intel Xeon).", "Our DFT code, r²SCAN single point with band energies, 2 runs (8 atoms, 120 k-points): 19 s (bands at 64 k-points) and 23 s (bands at 118 k-points) on 4 vCPUs (AMD EPYC).", "Our DFT code, HSE06 single point with band energies (8 atoms, 105 k-points, bands at 7 k-points): 1.9 min on 16 vCPUs (AMD EPYC).", "Our DFT code, r²SCAN single point with band energies (8 atoms, 108 k-points, bands at 4 k-points): 11 s on 4 vCPUs (AMD EPYC).", "Our DFT code, r²SCAN DFPT Γ-point phonons, permittivity and Born charges with their ground state (8 atoms, 192 k-points, 1,200-point k-mesh for the density and further k-points of its own for the field's response): 1.8 min on 16 vCPUs (AMD EPYC).", "pydefect, finite-size charge corrections, 27 runs: 2 to 4 s each on 4 vCPUs (Intel Xeon), summing to 74 s.", "Its runs, timed or not, include those on the perfect crystal, and any on an element, but not those behind its hull of competing phases."]}}